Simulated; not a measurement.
{"formula": "MgCu2Zn3", "space_group": "P6_3/mmc", "property": "plasma frequency and Fermi velocity", "method": {"name": "r²SCAN", "program": "The DFT code and BoltzTraP2 26.3.1", "known_error": "In our tests on 28 metals, its plasma frequencies missed the measured ones by 13% in the median and were mostly too high, most of all in the magnets Fe and FeSn, at 1.7 and 2.6 times the measured."}, "notes": ["BoltzTraP2 interpolated the bands from 12150 irreducible k-points. The sums over the Fermi surface are at 300 K, without spin–orbit coupling. The plasma frequency is Drude's, unscreened. All electrons are taken to have one mean free path λ, which isn't calculated. Correlations that make electrons heavier are left out."], "values": {"plasma_frequency_eV": 7.78, "rms_fermi_velocity_1e5_m_per_s": 12.1, "resistivity_times_mean_free_path_1e-16_ohm_m2": 10.3, "lowest_plasma_frequency_eV": 6.77, "highest_plasma_frequency_eV": 8.23, "resistivity_times_mean_free_path_along_best_axis_1e-16_ohm_m2": 9.45, "resistivity_times_mean_free_path_along_worst_axis_1e-16_ohm_m2": 12.6}, "structure": {"cell": {"a": 4.242, "c": 10.756}, "sites": [["Mg", "2b", 0, 0, 0.25], ["Cu", "4f", "1/3", "2/3", 0.1276], ["Zn", "2a", 0, 0, 0], ["Zn", "4f", "1/3", "2/3", 0.6094]], "relaxed_in": "r²SCAN", "starting_structure": "a calculated one from the Alexandria database"}, "ground_state": {"method": "r²SCAN", "program": "dft", "energy_above_hull_meV_per_atom": 90, "magnetic_order": "none"}, "notes_on_the_results": {"notes": ["The plasma frequency is 8.23 eV in the ab plane and 6.77 along c, with a root mean square of 7.78. On their own k-mesh, these sums have 0.22 states per eV and atom at the Fermi level.", "The resistivity times λ is 9.45 × 10⁻¹⁶ Ω m² in the ab plane and 12.6 along c, with a harmonic mean of 10.3."]}, "run_times": {"this_property": ["r²SCAN single point with band energies (12 atoms, 324 k-points, bands at 48 k-points): 23 s on 4 vCPUs (Intel Xeon).", "r²SCAN single point with band energies, 25 runs (12 atoms, 324 k-points): from 9 s (bands at 120 k-points) to 84 s (bands at 792 k-points) on 16 vCPUs (Intel Xeon), summing to 15 min.", "BoltzTraP2, band interpolation and Boltzmann transport, 5 runs (12 atoms): from 13 s (9 bands, 48 irreducible k-points) to 37 s (10 bands, 1,584 irreducible k-points) on 4 vCPUs (AMD EPYC), summing to 1.7 min.", "BoltzTraP2, band interpolation and Boltzmann transport, 2 runs (12 atoms, 10 bands): 2.2 min (4,433 irreducible k-points) and 16 min (12,150 irreducible k-points) on 32 vCPUs (Intel Xeon).", "Together these used 14 vCPU-hours."]}}